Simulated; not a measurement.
{"formula": "Hf2N2Te", "space_group": "Immm", "property": "elastic stiffness", "method": {"name": "r²SCAN, from the stresses under strains of about 1% with the atoms relaxed, at 0 K", "program": "dft", "known_error": "In our tests of r²SCAN on semiconductors and insulators without moments, the bulk modulus was typically 6% from the measured one (167 crystals), and the shear modulus 4%, mostly too high (57)."}, "notes": ["The constants are the independent ones, in Voigt's notation, with x along a and y in the plane of a and b.", "The first three moduli are a polycrystal's, as Hill's means of Reuss's and Voigt's bounds, and they give the sound speeds and the Debye temperature. The hydrostatic bulk modulus is a single crystal's, in the limit of zero pressure. The minimum conductivity is Cahill's estimate of what vibrations alone would carry in the same solid fully disordered, at high temperature, and isn't the crystal's.", "An elastically stable crystal can still have unstable vibrations.", "The values leave out spin–orbit coupling."], "caution": "Some of these results are doubtful; see the notes after them.", "values": {"bulk_modulus_GPa": 124, "shear_modulus_GPa": 58.8, "young_modulus_GPa": 152, "poisson_ratio": 0.29, "elastically_stable": true, "elastic_constants_GPa": {"C11": 240, "C12": 90.2, "C13": 69.8, "C22": 243, "C23": 69.7, "C33": 184, "C44": 20.1, "C55": 62.0, "C66": 115}, "density_g_per_cm3": 8.9, "hydrostatic_bulk_modulus_GPa": 122, "bulk_modulus_bounds_GPa": [122, 125], "shear_modulus_bounds_GPa": [48.9, 68.7], "universal_anisotropy_index": 2.1, "bulk_over_shear_modulus": 2.1, "young_moduli_along_x_y_z_GPa": [195, 198, 155], "linear_compressibilities_along_x_y_z_per_TPa": [2.25, 2.2, 3.75], "longitudinal_sound_speed_km_per_s": 4.76, "transverse_sound_speed_km_per_s": 2.57, "mean_sound_speed_km_per_s": 2.87, "debye_temperature_K": 319, "minimum_lattice_thermal_conductivity_W_per_m_K": 0.77}, "structure": {"cell": {"a": 3.692, "b": 4.112, "c": 12.599}, "sites": [["Hf", "4i", 0, 0, 0.1839], ["N", "4j", 0.5, 0, 0.27], ["Te", "2b", 0, 0.5, 0.5]], "relaxed_in": "r²SCAN", "starting_structure": "a calculated one from the Alexandria database"}, "ground_state": {"method": "r²SCAN", "program": "dft", "energy_above_hull_meV_per_atom": 0, "magnetic_order": "none"}, "notes_on_the_results": {"notes": ["The crystal is so anisotropic that its polycrystal's shear modulus, and what follows from that, is only a rough guide.", "The remaining notes are on the crystal's structure and ground state.", "Without spin–orbit coupling, a narrow gap in r²SCAN of a compound of Sb, Te, Hg or Tl can be too wide as well as too narrow."]}, "run_times": {"this_property": ["r²SCAN relaxation in a fixed cell for the elastic constants, 6 runs (5 atoms, 240 k-points, 4 steps): 23 to 28 s each on 4 vCPUs (AMD EPYC), summing to 2.5 min."]}}